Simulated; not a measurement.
{"formula": "LaBi3Se6", "space_group": "P2_1/m", "property": "point defect", "of": {"defect": "Bi vacancy", "site": ["Bi", "2e", 0.3385, 0.25, 0.4434]}, "method": {"name": "HSE06 supercell at one k-point, with the atoms held where r²SCAN+rVV10 left them after a search in PBEsol, and corrected for its size", "program": "VASP 6.6.1, with our DFT code for the band gap and the permittivities, and pydefect 0.10.1 for the correction"}, "notes": ["Charges from +3 to −3 were calculated, in a supercell of 60 atoms whose images lie 12.1 Å apart. There, at one mean-value k-point, away from Γ, VASP relaxed 42 defect structures with PBEsol, and then, with r²SCAN+rVV10, the best at each charge that the defect held. A relaxation stops, often at its first step in the second functional, once it is predicted to gain under 4 meV more in the first or 8 meV in the second, and that gain is counted. One that runs out of steps may have up to 50 meV left. The size correction (after Kumagai and Oba) uses a static permittivity of 24 to 43 by axis. Of three sites it is on the one that is lowest at a charge of −3, by 0.04 and 0.35 eV in PBEsol. Its other charges were started only there, and on another site its levels may differ.", "The remaining notes are on the crystal's structure and ground state.", "Without spin–orbit coupling, the gap in r²SCAN+rVV10 of a compound of Pb, Bi or Po can be far wider than the real one, as it is in PbTe and Bi₂Te₃.", "With spin–orbit coupling a gap in r²SCAN+rVV10 is usually too narrow, so it needn't be nearer the real one than the gap without."], "caution": "Some of these results are doubtful; see the notes after them.", "structure": {"cell": {"a": 12.213, "b": 4.164, "c": 12.117, "beta": 108.36}, "sites": [["La", "2e", 0.1918, 0.25, 0.0419], ["Bi", "2e", 0.3385, 0.25, 0.4434], ["Bi", "2e", 0.5978, 0.25, 0.1505], ["Bi", "2e", 0.9711, 0.25, 0.6905], ["Se", "2e", 0.1193, 0.25, 0.4758], ["Se", "2e", 0.2439, 0.25, 0.8015], ["Se", "2e", 0.5723, 0.25, 0.3958], ["Se", "2e", 0.6065, 0.25, 0.9229], ["Se", "2e", 0.7701, 0.25, 0.7508], ["Se", "2e", 0.9669, 0.25, 0.1111]], "relaxed_in": "r²SCAN+rVV10", "starting_structure": "a calculated one from the Alexandria database"}, "values": {"host_band_gap_eV": 1.57, "stable_charges": [3, 1, -3], "transition_levels": [{"charges": "+3/+1", "above_valence_band_eV": 0.15, "below_conduction_band_eV": 1.42}, {"charges": "+1/-3", "above_valence_band_eV": 0.6, "below_conduction_band_eV": 0.98}]}, "ground_state": {"method": "r²SCAN+rVV10", "program": "our DFT code", "energy_above_hull_meV_per_atom": 3, "magnetic_order": "none"}, "notes_on_the_results": {"notes": ["VASP then ran HSE06 on seven of the defect's structures and on the perfect cell, with the atoms held. Those are the states that were stable in r²SCAN or might become so, and the hybrid hasn't tested any other charge. The valence-band top is the perfect cell's highest level, moved by r²SCAN's step from its k-point to the true top, and the gap of 1.6 eV is HSE06's by our DFT code. These values leave out spin–orbit coupling, which narrows the ground state's gap by 0.72 eV.", "As the Fermi level rises through the gap, the defect's charge goes from +3 to +1, then −3. (+3/+1) lies 0.15 eV above the valence-band top and 1.42 eV below the conduction-band bottom. It takes more than one electron at once (negative U), and there the charge +2 lies 0.12 eV higher. (+1/−3) lies 0.60 eV above the valence-band top and 0.98 eV below the conduction-band bottom. It takes more than one electron at once (negative U), and there the charge 0 lies 0.77 eV higher, −1 lies 0.20 eV higher and −2 lies 0.39 eV higher.", "Counting from the valence-band top, the study from r²SCAN+rVV10's energies, in the same gap, has (+3/+1) at 0.06 eV; (+1/−3) at 0.46 eV.", "At a charge of −3, its 6 nearest Se (at first 2.83 to 3.11 Å away) move about 0.05 Å inwards. At a charge of +1, one Se atom nearby moves 2.5 Å, into the empty site, and then has 2 Se at 2.41 Å. At a charge of +3, one Se atom nearby moves 3.4 Å, into the empty site, and then has 3 Se at 2.38 to 2.46 Å.", "At a charge of −1 or above, the vacancy's holes can bond the anions around it in many ways. So further starting structures brought those anions together, or moved one towards the empty site. The most promising new structures, if any, were also relaxed in r²SCAN+rVV10, and count where it finds them clearly lower. A still lower one isn't ruled out. That near the valence-band top, and at so high a charge, (+3/+1) may not lie in the gap at all, given the error of the correction for the cell's size.", "At a charge of +3 it has in effect become Se on Bi's site beside a vacancy of Se. No barrier to that change was calculated, so a plain vacancy may persist, with other levels. Only the nearest neighbours are listed, so longer bonds may be left out.", "The remaining notes are on the crystal's structure and ground state.", "The ground state's band edges weren't searched for again with spin–orbit coupling, so its gap with that may be too wide."], "on_the_method": {"known_error": "This sort of defect wasn't checked systematically, but donors' levels deeper than 0.1 eV were 0.3 eV from measured ones on average, and anion vacancies' 0.5 eV."}}, "run_times": {"this_property": ["Our DFT code, r²SCAN single point (20 atoms, 18 k-points): 16 s on 4 vCPUs (AMD EPYC).", "Our DFT code, r²SCAN single point (20 atoms, 81 k-points): 19 s on 16 vCPUs (Intel Xeon).", "Our DFT code, r²SCAN single point with band energies, 2 runs (20 atoms, 18 k-points): 16 s (bands at 34 k-points) and 33 s (bands at 67 k-points) on 16 vCPUs (AMD EPYC).", "Our DFT code, r²SCAN single point with band energies, 2 runs (20 atoms): 26 s (18 k-points, bands at 11 k-points) and 33 s (36 k-points, bands at 4 k-points) on 4 vCPUs (AMD EPYC).", "Our DFT code, HSE06 single point with band energies (20 atoms, 36 k-points, bands at 4 k-points): 94 min on 32 vCPUs (AMD EPYC).", "Our DFT code, r²SCAN DFPT Γ-point phonons, permittivity and Born charges with their ground state (20 atoms, 48 k-points, further k-points of its own for the field's response): 6.4 min on 16 vCPUs (AMD EPYC).", "pydefect, finite-size charge corrections, 56 runs: 2 to 4 s each on 4 vCPUs, summing to 2.4 min.", "Its runs, timed or not, include those on the perfect crystal, and the semilocal search for the defect's structures."]}}